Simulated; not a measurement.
{"material": "amorphous Ge₁₈Sb₆Te₇₆", "family": "selector and phase-change alloys", "design": {"base": "Te", "second": "Sb", "second_percent": 6, "third": "Ge", "third_percent": 18, "fourth": null, "fourth_percent": 0}, "nominal_atomic_percent": {"Ge": 18.0, "Sb": 6.0, "Te": 76.0}, "method": "One cell of this glass, which learned potentials quenched from the melt and DFT then relaxed. One cell's values scatter about the glass's. The melts were cooled under a load, which was chosen to bring six trial glasses near their measured densities. So fast a quench leaves more disorder than a real glass has, and the composition may really crystallise or unmix. VASP then calculated the cells in r²SCAN+rVV10 at one k-point, without spin. A cell counts as relaxed if no force is over 0.15 eV/Å. A learned potential proposes how the ions follow a strain or a field, and directions in which it slides are pinned. That can leave one cell's modulus a fifth too high. The moduli are Voigt's averages, an upper bound. Neighbours are counted within 0.4 Å of the sum of their covalent radii but not across four-membered rings, and their means are over the atoms. The mean bond length averages each kind of bond's median. The formation energy is from the elements' crystals and molecules, whose runs had their own cutoff and k-meshes, with no correction. The electrons' responses are plain r²SCAN's. The spectrum is of independent electrons on a finer mesh, with the empty bands raised by HSE06's shift. Tauc's line is fitted where α is 100,000 to 400,000 per cm. The index is at 1550 nm, from that spectrum alone. The index leaves out the defects' absorption, below the Tauc gap or under 0.25 eV in r²SCAN. A nearly gapless cell's index can be a fifth from the others'.", "check_against_measurements": {"summary": "Against measurements on chalcogenide films and glasses, this method's mean error, and its root-mean-square error in a change, were: density 3% low and 4% (32 cases, and 1 with no value); Young's modulus 14% low and 20% (32 cases); index 7% high and 11% (18 cases); dielectric constant κ 4% high and 24% (8 cases, and 2 with no value); Tauc gap 22% low and 29% (27 cases). Over amorphous materials of all sorts, they were 1% high and 2% for 50 bond lengths, and 1% high and 13% for 53 coordination numbers. Between like materials the Tauc gap did no better than predicting no change. There were too few cases to judge dielectric constant κ. No formation energy or thermal conductivity was compared.", "properties": {"density": {"bar": "met", "least_change_taken_as_resolved": "10%"}, "Young's modulus": {"bar": "missed, with an error in a change of 20%, against a bar of 13% and 44% for predicting no change", "least_change_taken_as_resolved": "22%"}, "refractive index": {"bar": "missed, with an error in a change of 11%, against a bar of 3.5% and 22% for predicting no change", "least_change_taken_as_resolved": "13%"}, "mean bond length": {"bar": "missed, with an error in a change of 2.7% among films, against a bar of 2% and 22% for predicting no change", "least_change_taken_as_resolved": "4%"}, "mean coordination number": {"bar": "missed, with an error in a change of 13% (15% among films), against a bar of 10% and 69% for predicting no change", "least_change_taken_as_resolved": "17%"}}, "failed": {"Tauc gap, between like materials": "an error in a change of 29%, against a bar of 9% and 24% for predicting no change"}}, "atoms_in_the_cell": {"Ge": 18, "Sb": 6, "Te": 76}, "density_g_per_cm3": 5.515, "youngs_modulus_gpa": 17.601, "mean_coordination": 2.64, "mean_bond_length_angstrom": 2.76, "formation_energy_ev_per_atom": 0.068, "bulk_modulus_gpa": 18.098, "shear_modulus_gpa": 6.578, "failures": [], "structure_from_the_learned_potential": {"cubic_cell_side_angstrom": 15.061, "positions_angstrom": {"Ge": [[13.96, 2.582, 0.343], [14.514, 1.987, 4.122], [0.463, 5.884, 9.974], [8.244, 10.382, 10.642], [10.863, 12.613, 13.17], [2.446, 4.071, 1.891], [3.538, 10.908, 8.774], [11.253, 7.943, 2.654], [4.628, 12.517, 13.122], [8.993, 5.048, 11.976], [6.498, 13.372, 1.152], [11.399, 7.683, 6.52], [11.964, 11.336, 5.635], [3.112, 7.114, 7.599], [14.809, 9.152, 1.666], [0.329, 13.472, 7.942], [10.81, 10.293, 3.544], [2.194, 9.759, 4.587]], "Sb": [[11.488, 14.953, 7.097], [7.517, 1.202, 5.766], [4.677, 10.061, 0.838], [8.194, 7.793, 13.947], [5.452, 4.311, 7.021], [11.029, 1.928, 3.477]], "Te": [[6.848, 8.146, 10.93], [14.66, 5.418, 7.532], [3.72, 12.964, 0.455], [3.883, 15.004, 9.8], [2.889, 13.076, 7.282], [13.941, 11.5, 2.476], [5.655, 1.52, 1.024], [0.362, 3.741, 11.494], [6.663, 12.194, 9.611], [8.569, 11.104, 13.158], [13.24, 0.408, 2.463], [2.647, 1.924, 0.382], [12.907, 7.757, 0.637], [4.43, 4.168, 3.626], [2.128, 5.129, 6.283], [6.88, 5.202, 13.49], [10.584, 10.051, 9.502], [0.116, 0.255, 12.998], [0.88, 7.783, 3.576], [4.908, 1.346, 3.704], [13.745, 13.37, 5.771], [4.764, 9.982, 4.062], [11.765, 6.138, 4.473], [14.155, 12.155, 9.922], [0.078, 4.297, 3.006], [11.823, 3.082, 10.244], [10.084, 3.705, 8.021], [0.959, 9.68, 10.669], [10.028, 12.433, 7.13], [5.612, 7.474, 7.058], [8.332, 0.401, 1.966], [1.806, 9.384, 7.219], [9.018, 8.719, 6.802], [14.06, 7.794, 10.984], [7.895, 4.198, 5.584], [0.203, 1.055, 8.057], [10.033, 13.933, 10.955], [11.93, 4.048, 1.621], [12.668, 1.363, 13.388], [5.14, 7.063, 0.967], [1.768, 0.278, 2.406], [5.186, 13.331, 3.704], [2.657, 13.201, 11.544], [8.324, 10.011, 4.266], [8.997, 6.969, 1.655], [12.033, 10.544, 11.889], [14.786, 13.445, 0.006], [14.854, 4.995, 13.877], [11.726, 6.186, 8.607], [11.05, 11.688, 1.45], [12.588, 2.726, 5.747], [8.84, 0.993, 8.263], [4.83, 9.921, 12.984], [10.597, 6.953, 12.688], [7.462, 10.752, 1.347], [8.248, 6.001, 9.532], [12.555, 14.608, 10.027], [1.476, 1.105, 5.474], [0.201, 11.277, 13.271], [6.996, 13.798, 12.929], [2.499, 5.916, 0.006], [9.497, 2.503, 11.604], [9.356, 4.132, 0.486], [1.536, 12.013, 3.591], [9.375, 1.3, 14.611], [13.234, 9.474, 6.896], [1.489, 9.35, 14.791], [6.378, 1.64, 12.902], [2.969, 6.522, 10.1], [6.149, 4.16, 9.781], [5.892, 10.544, 7.36], [5.235, 7.218, 3.818], [6.38, 13.385, 6.199], [4.963, 1.494, 7.105], [3.95, 2.109, 11.608], [9.979, 14.104, 4.688]]}}, "structure_relaxed_by_dft": {"cubic_cell_side_angstrom": 15.231, "positions_angstrom": {"Ge": [[13.93, 2.34, 0.416], [14.563, 1.959, 4.285], [0.447, 6.131, 10.261], [8.146, 10.492, 10.715], [10.773, 12.766, 13.313], [2.245, 4.141, 2.003], [3.627, 10.882, 8.779], [11.494, 8.039, 2.843], [4.61, 12.715, 13.239], [9.054, 5.177, 12.027], [6.359, 13.47, 1.298], [11.451, 7.733, 6.685], [12.029, 11.394, 5.838], [3.115, 7.083, 7.655], [15.075, 9.307, 1.611], [0.16, 13.469, 8.05], [11.001, 10.391, 3.653], [2.239, 9.802, 4.63]], "Sb": [[11.456, 14.969, 7.141], [7.779, 1.473, 5.724], [4.702, 10.125, 0.862], [9.568, 7.953, 14.237], [5.436, 4.289, 7.117], [11.064, 2.187, 3.544]], "Te": [[6.637, 8.381, 10.483], [14.777, 5.608, 7.82], [3.781, 13.241, 0.429], [4.043, 15.124, 9.773], [2.676, 13.012, 7.394], [14.168, 11.589, 2.528], [5.286, 1.731, 0.826], [0.304, 3.931, 11.738], [6.839, 12.443, 9.518], [8.341, 11.443, 13.228], [13.178, 0.43, 2.567], [2.45, 1.877, 0.589], [13.13, 7.813, 0.792], [4.236, 4.309, 3.704], [2.066, 4.952, 6.671], [7.351, 6.216, 13.724], [10.577, 9.823, 10.063], [0.066, 0.269, 13.157], [0.983, 7.873, 3.483], [5.127, 1.516, 3.606], [13.862, 13.329, 5.79], [4.835, 9.96, 4.221], [11.802, 6.16, 4.641], [14.147, 12.25, 10.039], [15.106, 4.286, 3.16], [11.822, 3.215, 10.581], [10.352, 3.931, 8.29], [0.801, 9.995, 10.644], [10.167, 12.382, 7.491], [5.612, 7.291, 6.994], [8.602, 14.946, 1.796], [1.826, 9.363, 7.227], [9.078, 8.835, 6.903], [14.21, 8.034, 11.311], [7.871, 4.407, 5.715], [0.076, 0.873, 8.28], [10.065, 14.107, 11.063], [12.041, 4.115, 1.519], [12.698, 1.174, 13.576], [5.208, 7.26, 0.986], [1.667, 0.234, 2.7], [5.558, 13.771, 3.853], [2.691, 13.574, 11.659], [8.444, 9.916, 4.274], [9.333, 7.064, 1.69], [11.922, 10.502, 12.409], [15.217, 13.669, 0.061], [14.941, 5.059, 14.168], [11.888, 6.373, 8.86], [11.317, 11.595, 1.422], [12.619, 2.695, 5.888], [9.025, 1.08, 8.246], [4.883, 10.101, 13.183], [11.325, 6.098, 12.893], [7.442, 10.996, 1.418], [8.402, 6.299, 9.57], [12.512, 14.887, 9.943], [1.332, 1.002, 5.627], [0.292, 11.518, 13.417], [6.979, 13.965, 12.928], [2.21, 5.906, 0.054], [9.235, 2.547, 11.686], [9.39, 3.832, 0.597], [1.681, 12.046, 3.552], [9.341, 1.209, 14.802], [13.349, 9.473, 6.954], [1.588, 9.589, 14.897], [6.389, 1.953, 12.871], [2.962, 6.876, 10.25], [6.224, 4.394, 9.895], [5.899, 11.116, 7.261], [5.581, 7.311, 3.846], [8.012, 13.398, 5.475], [5.225, 1.212, 6.864], [4.224, 2.323, 11.189], [10.445, 14.318, 4.242]]}}, "run_times": ["melt and quench on a learned NEP in LAMMPS, and an anneal on PET-MAD-S 1.6, 6 runs (100 atoms): 865 to 1,266 s each on 4 vCPUs (AMD EPYC).", "r²SCAN+rVV10 relaxation in VASP, 6 runs (100 atoms): 814 to 3,491 s each on 16 vCPUs (AMD EPYC, Intel Xeon).", "r²SCAN response to a field in VASP, with no result, 3 runs: 111 to 132 s each on 16 vCPUs (AMD EPYC).", "r²SCAN+rVV10 elastic constants in VASP, 6 runs (100 atoms): 870 to 1,744 s each on 16 vCPUs (AMD EPYC, Intel Xeon).", "HSE06 levels in VASP, 4 runs (100 atoms): 203 to 310 s each on 16 vCPUs (AMD EPYC, Intel Xeon).", "r²SCAN optical spectrum in VASP, 4 runs (100 atoms): 535 to 845 s each on 16 vCPUs (AMD EPYC, Intel Xeon).", "r²SCAN response to a field in VASP (100 atoms): 2,861 s on 16 vCPUs (Intel Xeon).", "r²SCAN+rVV10 force constants in VASP (100 atoms): 859 s on 16 vCPUs (AMD EPYC)."]}